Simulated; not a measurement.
{"formula": "NaCeClF4", "space_group": "C2/m", "property": "band gap", "method": {"name": "HSE06, without phonons or spin–orbit coupling, but for the values that name the coupling", "program": "dft", "known_error": "In our three tests on gaps that end in an empty f level, HSE06 without spin–orbit coupling lay 0 to 1.1 eV above the measured optical gap."}, "notes": ["The change that spin–orbit coupling makes to the gap is from HSE06 made self-consistent with it.", "Coordinates of k are in the reciprocal axes of the conventional cell."], "values": {"band_gap_eV": 2.33, "gap_type": "indirect, but nearly direct", "valence_top_at": "Γ", "conduction_bottom_at": "zone-boundary point k = (1, 0, 0)", "least_direct_gap_eV": 2.34, "least_direct_gap_at": "Γ", "band_gap_with_spin_orbit_eV": 2.21, "least_direct_gap_with_spin_orbit_eV": 2.22}, "structure": {"cell": {"a": 11.063, "b": 7.073, "c": 6.603, "beta": 100.98}, "sites": [["Na", "4i", 0.1097, 0, 0.3499], ["Ce", "4i", 0.2809, 0, 0.889], ["Cl", "4i", 0.4616, 0, 0.2249], ["F", "4i", 0.0915, 0, 0.73], ["F", "4i", 0.2843, 0, 0.5716], ["F", "8j", 0.1833, 0.1873, 0.1218]], "relaxed_in": "r²SCAN", "starting_structure": "a calculated one from the Alexandria database"}, "ground_state": {"method": "r²SCAN", "program": "dft", "energy_above_hull_meV_per_atom": 62, "band_gap_eV": 1.15, "magnetic_order": "none"}, "run_times": {"this_property": ["HSE06 single point with band energies, 2 runs (14 atoms): 97 s (3×3×3 k-mesh, bands at 8 k-points) and 1.9 min (4×4×4 k-mesh, bands at 3 k-points) on 16 vCPUs (Intel Xeon).", "r²SCAN+SOC single point with band energies (14 atoms, 24 k-points, with a search for the band edges over many further k-points): 14 s on 16 vCPUs (Intel Xeon).", "HSE06+SOC single point with band energies (14 atoms, 3×3×3 k-mesh, bands at 1 k-point): 7.0 min on 16 vCPUs (Intel Xeon).", "Together these used 2.8 vCPU-hours."]}}